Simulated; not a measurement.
{"material": "amorphous SiO₂/largely crystalline HfO₂ with an oxide layer of 75% Ce and 25% Nb", "family": "dipole layers between amorphous silica and largely crystalline hafnia", "design": {"dopant": "Nb", "codopant": "Ce", "share": 75}, "added_cations_1e14_per_cm2": {"Ce": 5.44, "Nb": 1.81}, "method": "Learned potentials made this structure. NEP89 quenched the two films, and PET-MAD relaxed them, and then, with every mass set to 25 u, melted the middle of the stack at 5000 K, held it at 3200 K for 4.5 ps, cooled it to 1400 K in 9 ps and then to 100 K, and relaxed it. r²SCAN at 500 eV (PAW, Γ point, dipole correction) then relaxed it for up to 12 steps, towards 0.12 eV/Å. Atoms tagged 0 stayed where the potentials put them, and those tagged 2 moved as one body. The undoped stacks' and crystalline oxides' values were calculated beforehand in the DFT code, with the same PAW files. A threshold shift is the vacuum step of a blank, which is the same stack with a layer of HfO₂, less this stack's.", "check_against_measurements": "This method missed its check: for six elements, differences between mean shifts were 0.32 V off, where 0.25 was allowed and predicting no change gives 0.44. That supports a large change's direction, and not its size. The other quantities are unchecked. No measured shift was compared for Ce. No measured shift was compared for Nb.", "limits": "There is no silicon channel, gate metal or fixed charge, and the layer was put at the interface by hand. The potentials have no explicit long-range electrostatics. PET-MAD's energies favour large dipoles more than r²SCAN's do, so it probably exaggerates differences between layers. The slab's free faces can set its gap. The melt's height is fixed by an assumed volume for each oxide, which the added thickness mostly repeats.", "note": "This is one small glass. Its step scatters from glass to glass by 0.6 to 1.2 V, depending on the layer, so only the mean of many is a prediction. A state's shares are as the DFT code divides it among the atoms, and another division would give other shares.", "zero_of_the_shifts": "The blank only adds HfO₂ to HfO₂, which should shift nothing, yet its vacuum step lies 0.26 ± 0.05 V from that of the stack with no layer, for an unknown cause. So the zero of these shifts is unsure by about that much, and those from the blank were mostly more negative than the measured ones.", "threshold_shift_of_all_cells_V": {"mean": -0.548, "standard_error": 0.058, "cells": 121, "mean_from_the_stack_with_no_layer": -0.285}, "r2SCAN": {"vacuum_step_hafnia_less_silica_eV": -1.498, "slab_gap_eV": 1.575, "highest_filled_state_shares": {"O": 0.95, "Si": 0.0, "Hf": 0.04, "Nb": 0.0, "Ce": 0.01}, "lowest_empty_state_shares": {"O": 0.04, "Si": 0.0, "Hf": 0.0, "Nb": 0.0, "Ce": 0.96}, "threshold_shift_V": 0.472, "largest_force_left_eV_per_angstrom": 0.088, "dopants": {"Ce": {"effective_coordination_number": 4.83, "oxygen_bond_angstrom": 2.211, "share_of_its_oxygens_on_Si": 0.46, "share_of_its_oxygens_on_Hf": 0.38}, "Nb": {"effective_coordination_number": 4.55, "oxygen_bond_angstrom": 1.913, "share_of_its_oxygens_on_Si": 0.3, "share_of_its_oxygens_on_Hf": 0.3}}, "Si_O_Si_bridges": 40, "oxygens_on_one_Si": 16, "O_O_bonds": 0}, "structure_from_the_learned_potentials": {"cell_angstrom": [10.5, 10.5, 30.0], "elements": "O Si O Si O O O O O O Si O Si O O O O Si O Si O O O Si O O Si O O O O Si Si Si O O Si O Si O O O O O O O Si Si Si O Si O Si Si O Si O O O O Si O Si Si O O O O O O Si O O Hf O O O O O O O Hf O O Hf O O Hf Hf Hf Hf O O O O O Hf O O O O O Hf O Hf Hf Hf O Hf O Hf Hf O O O Hf O Hf Hf O O O O Hf O O O O O O Hf O O Hf O O Hf O O Hf Hf O O O O O O Nb Ce O Ce O O O Ce O O O O O Ce O O O O Ce O Nb Ce", "tags": "1000110001011011010110111001100111110001110011100010011110000100000001001121121222111222111222112121122121211221121121122122122221122211211222111111111111111111111111111", "positions_angstrom": [[1.114, 3.353, 10.244], [8.499, 0.38, 6.62], [6.005, 5.307, 8.212], [9.253, 5.872, 7.155], [3.762, 1.279, 11.607], [6.873, 3.7, 10.197], [2.183, 1.842, 8.401], [8.112, 10.235, 8.063], [0.698, 2.908, 6.48], [6.998, 9.121, 9.819], [9.8, 2.844, 7.327], [7.99, 5.981, 10.673], [0.993, 1.939, 9.493], [5.594, 0.103, 7.594], [2.428, 5.585, 10.87], [8.68, 0.221, 11.279], [1.512, 9.627, 8.069], [8.172, 9.214, 10.974], [10.091, 1.973, 8.664], [9.272, 6.713, 10.032], [4.421, 4.295, 9.965], [7.318, 10.379, 5.608], [5.985, 0.898, 9.89], [3.962, 5.259, 11.186], [2.992, 0.252, 14.107], [7.854, 5.862, 6.322], [1.434, 7.113, 6.306], [8.599, 10.395, 14.046], [2.886, 8.471, 10.019], [1.994, 0.681, 6.04], [9.397, 4.352, 7.694], [8.055, 6.966, 15.931], [7.788, 9.006, 13.901], [1.08, 4.732, 11.064], [1.07, 4.315, 12.622], [4.922, 9.48, 11.414], [5.011, 2.874, 6.405], [5.503, 6.865, 6.105], [4.252, 7.87, 6.112], [9.428, 8.23, 10.575], [2.915, 8.489, 12.594], [1.119, 0.646, 10.429], [9.069, 6.907, 8.418], [4.816, 9.271, 5.397], [10.49, 5.758, 10.474], [4.619, 6.78, 11.228], [7.598, 4.582, 11.382], [2.5, 8.381, 8.461], [2.096, 2.129, 6.796], [8.59, 2.023, 6.598], [3.882, 8.225, 11.31], [5.71, 4.23, 5.824], [5.738, 3.947, 9.088], [0.973, 3.055, 13.64], [8.734, 3.568, 11.904], [5.239, 0.595, 11.301], [0.315, 3.467, 17.281], [1.685, 7.072, 7.925], [0.053, 6.23, 6.187], [9.991, 10.393, 6.314], [1.025, 9.971, 6.539], [6.723, 5.036, 12.682], [6.66, 10.376, 8.775], [6.28, 5.552, 6.611], [3.852, 8.416, 7.579], [5.303, 1.534, 5.523], [3.381, 3.003, 6.371], [5.571, 2.79, 7.95], [1.128, 8.597, 5.711], [2.654, 8.104, 18.793], [5.718, 0.02, 5.97], [2.946, 6.941, 5.62], [1.0, 5.402, 20.903], [8.173, 9.313, 18.518], [6.281, 9.265, 22.784], [8.044, 0.417, 20.958], [1.029, 7.919, 20.666], [6.279, 4.019, 22.785], [2.608, 2.702, 18.66], [8.032, 3.692, 24.596], [8.031, 8.944, 24.596], [4.529, 5.133, 23.078], [5.155, 1.201, 15.322], [1.056, 0.061, 20.867], [9.873, 1.321, 20.501], [9.78, 9.267, 22.78], [1.038, 1.25, 24.543], [8.03, 10.381, 23.07], [9.283, 3.836, 16.135], [2.748, 1.506, 20.481], [8.033, 4.288, 19.173], [9.783, 1.292, 22.589], [4.532, 1.25, 24.543], [2.778, 4.02, 22.786], [7.739, 2.52, 15.03], [1.097, 2.62, 20.693], [4.532, 10.38, 23.071], [6.273, 10.052, 19.129], [1.028, 3.69, 24.603], [4.206, 4.524, 12.615], [6.722, 6.187, 15.378], [6.28, 6.543, 22.594], [2.78, 7.796, 24.175], [6.788, 2.917, 19.894], [2.78, 2.543, 24.17], [0.922, 4.023, 19.164], [9.781, 2.546, 24.171], [2.825, 0.185, 18.956], [1.022, 9.334, 19.099], [1.026, 8.943, 24.597], [1.03, 5.131, 23.078], [9.802, 6.838, 20.362], [4.198, 9.578, 16.914], [2.783, 1.296, 22.583], [9.955, 8.142, 18.707], [2.731, 6.694, 20.363], [4.526, 3.69, 24.599], [6.304, 6.684, 20.512], [4.335, 9.352, 18.938], [9.784, 4.015, 22.784], [8.023, 1.253, 24.54], [2.664, 5.263, 18.949], [1.036, 6.503, 24.547], [1.029, 10.383, 23.07], [8.044, 5.432, 20.963], [2.785, 6.546, 22.591], [2.779, 9.271, 22.788], [9.78, 6.542, 22.593], [8.032, 6.502, 24.549], [9.787, 5.427, 18.954], [6.171, 1.148, 20.489], [6.279, 1.293, 22.584], [4.532, 8.94, 24.596], [6.281, 7.794, 24.175], [5.155, 2.24, 17.716], [9.781, 0.114, 18.906], [9.781, 7.798, 24.172], [4.525, 5.382, 20.938], [4.682, 7.805, 20.203], [6.278, 2.545, 24.168], [8.032, 5.132, 23.076], [4.531, 6.5, 24.553], [4.436, 0.014, 20.915], [1.327, 10.431, 16.994], [0.587, 1.638, 12.896], [9.104, 5.778, 16.208], [4.279, 6.842, 14.395], [6.631, 1.822, 16.454], [4.316, 2.338, 13.658], [7.683, 3.411, 17.353], [1.85, 10.467, 12.23], [10.116, 3.282, 14.451], [9.483, 2.987, 19.589], [6.286, 9.116, 14.517], [8.559, 1.683, 12.939], [7.688, 7.954, 17.162], [7.88, 7.941, 20.146], [6.322, 5.499, 18.89], [7.571, 0.426, 17.094], [4.452, 2.529, 20.631], [4.278, 9.044, 14.829], [8.607, 7.861, 14.696], [5.086, 3.949, 15.06], [7.586, 8.579, 12.354], [2.316, 2.847, 14.53], [2.71, 1.219, 16.796], [6.112, 1.263, 12.514], [5.496, 5.472, 14.13], [4.598, 3.959, 19.042]]}, "structure_after_r2SCAN": {"cell_angstrom": [10.5, 10.5, 30.0], "elements": "O Si O Si O O O O O O Si O Si O O O O Si O Si O O O Si O O Si O O O O Si Si Si O O Si O Si O O O O O O O Si Si Si O Si O Si Si O Si O O O O Si O Si Si O O O O O O Si O O Hf O O O O O O O Hf O O Hf O O Hf Hf Hf Hf O O O O O Hf O O O O O Hf O Hf Hf Hf O Hf O Hf Hf O O O Hf O Hf Hf O O O O Hf O O O O O O Hf O O Hf O O Hf O O Hf Hf O O O O O O Nb Ce O Ce O O O Ce O O O O O Ce O O O O Ce O Nb Ce", "tags": "1000110001011011010110111001100111110001110011100010011110000100000001001121121222111222111222112121122121211221121121122122122221122211211222111111111111111111111111111", "positions_angstrom": [[1.11, 3.262, 10.326], [8.499, 0.38, 6.62], [6.005, 5.307, 8.212], [9.253, 5.872, 7.155], [3.575, 1.031, 11.65], [6.876, 3.639, 10.161], [2.183, 1.842, 8.401], [8.112, 10.235, 8.063], [0.698, 2.908, 6.48], [6.969, 9.071, 9.767], [9.8, 2.844, 7.327], [7.92, 5.955, 10.659], [0.987, 1.894, 9.493], [5.594, 0.103, 7.594], [2.328, 5.528, 10.856], [8.568, 0.16, 11.268], [1.512, 9.627, 8.069], [8.098, 9.146, 10.958], [10.091, 1.973, 8.664], [9.217, 6.67, 10.027], [4.41, 4.291, 9.955], [7.318, 10.379, 5.608], [5.89, 0.828, 9.904], [3.863, 5.212, 11.163], [2.513, 0.124, 14.204], [7.854, 5.862, 6.322], [1.434, 7.113, 6.306], [8.488, 10.302, 14.018], [2.873, 8.444, 10.02], [1.994, 0.681, 6.04], [9.397, 4.352, 7.694], [7.855, 6.808, 15.848], [7.666, 8.92, 13.878], [0.986, 4.671, 11.084], [0.915, 4.311, 12.662], [4.955, 9.376, 11.438], [5.011, 2.874, 6.405], [5.503, 6.865, 6.105], [4.252, 7.87, 6.112], [9.386, 8.176, 10.61], [2.866, 8.503, 12.587], [1.058, 0.57, 10.405], [9.069, 6.907, 8.418], [4.816, 9.271, 5.397], [10.407, 5.674, 10.452], [4.521, 6.721, 11.281], [7.537, 4.546, 11.361], [2.5, 8.381, 8.461], [2.096, 2.129, 6.796], [8.59, 2.023, 6.598], [3.842, 8.199, 11.318], [5.71, 4.23, 5.824], [5.738, 3.947, 9.088], [0.698, 3.038, 13.647], [8.663, 3.556, 11.928], [5.117, 0.506, 11.299], [-0.294, 3.064, 17.229], [1.685, 7.072, 7.925], [0.053, 6.23, 6.187], [9.991, 10.393, 6.314], [1.025, 9.971, 6.539], [6.536, 4.948, 12.578], [6.66, 10.376, 8.775], [6.28, 5.552, 6.611], [3.852, 8.416, 7.579], [5.303, 1.534, 5.523], [3.381, 3.003, 6.371], [5.571, 2.79, 7.95], [1.128, 8.597, 5.711], [1.942, 7.767, 18.68], [5.718, 0.02, 5.97], [2.946, 6.941, 5.62], [0.259, 5.052, 20.821], [7.482, 9.038, 18.471], [5.537, 8.911, 22.691], [7.322, 0.045, 20.843], [0.325, 7.562, 20.576], [5.535, 3.664, 22.692], [1.925, 2.356, 18.586], [7.288, 3.338, 24.503], [7.287, 8.589, 24.504], [3.785, 4.778, 22.986], [4.916, 0.913, 15.048], [0.338, -0.291, 20.78], [9.158, 0.972, 20.419], [9.036, 8.912, 22.687], [0.294, 0.896, 24.45], [7.286, 10.027, 22.977], [8.804, 3.704, 16.054], [2.042, 1.152, 20.389], [7.308, 3.944, 19.112], [9.039, 0.937, 22.496], [3.788, 0.896, 24.45], [2.034, 3.665, 22.693], [7.436, 2.324, 14.983], [0.384, 2.262, 20.61], [3.788, 10.026, 22.978], [5.531, 9.714, 19.011], [0.284, 3.336, 24.511], [4.009, 4.406, 12.573], [6.64, 5.907, 15.213], [5.536, 6.188, 22.501], [2.036, 7.442, 24.082], [6.047, 2.486, 19.629], [2.036, 2.189, 24.078], [0.212, 3.675, 19.118], [9.037, 2.191, 24.078], [2.091, -0.148, 18.83], [0.311, 8.974, 19.024], [0.282, 8.589, 24.505], [0.286, 4.776, 22.985], [9.075, 6.486, 20.28], [3.562, 9.389, 16.785], [2.039, 0.942, 22.49], [9.229, 7.813, 18.679], [2.023, 6.347, 20.272], [3.782, 3.336, 24.506], [5.564, 6.342, 20.426], [3.597, 9.025, 18.828], [9.04, 3.661, 22.692], [7.279, 0.899, 24.448], [1.925, 4.924, 18.866], [0.292, 6.148, 24.454], [0.285, 10.028, 22.977], [7.3, 5.083, 20.878], [2.041, 6.192, 22.498], [2.035, 8.916, 22.696], [9.036, 6.188, 22.501], [7.288, 6.148, 24.456], [9.064, 5.075, 18.868], [5.445, 0.78, 20.396], [5.535, 0.938, 22.492], [3.788, 8.585, 24.504], [5.537, 7.44, 24.082], [4.462, 2.137, 17.362], [9.103, -0.21, 18.814], [9.037, 7.444, 24.08], [3.78, 5.039, 20.843], [3.954, 7.461, 20.083], [5.534, 2.19, 24.076], [7.288, 4.778, 22.983], [3.787, 6.145, 24.46], [3.691, -0.354, 20.798], [0.592, 10.097, 16.862], [0.397, 1.637, 12.835], [8.939, 5.669, 16.188], [4.197, 6.74, 14.358], [6.131, 1.722, 16.344], [3.977, 2.232, 13.602], [7.106, 3.352, 17.191], [1.5, 10.336, 12.274], [9.811, 3.227, 14.417], [8.755, 2.645, 19.534], [6.145, 8.995, 14.461], [8.314, 1.631, 12.918], [7.203, 7.761, 16.994], [7.128, 7.593, 20.034], [5.583, 5.147, 18.816], [6.924, 0.325, 17.138], [3.759, 2.159, 20.518], [4.102, 8.997, 14.727], [8.462, 7.758, 14.681], [4.907, 3.727, 14.944], [7.506, 8.495, 12.325], [1.993, 2.772, 14.596], [1.93, 0.919, 16.683], [5.93, 1.285, 12.478], [5.312, 5.308, 14.041], [3.869, 3.619, 18.906]]}, "run_times": ["melt and quench of 2 cells with the learned potential PET-MAD, 64 runs (169 atoms): 2,095 to 5,695 s each on 4 vCPUs (AMD EPYC, Intel Xeon).", "r²SCAN relaxation, 127 runs (169 atoms): 546 to 6,864 s each on 16 vCPUs (AMD EPYC, Intel Xeon).", "HSE06 single point, 4 runs (169 atoms): 672 to 1,962 s each on 16 vCPUs (AMD EPYC, Intel Xeon).", "r²SCAN relaxation, with no result as it passed its time limit: 21,604 s on 16 vCPUs (Intel Xeon)."]}